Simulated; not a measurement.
{"formula": "ScHfFeCo", "space_group": "P4mm", "property": "plasma frequency and Fermi velocity", "method": {"name": "r²SCAN", "program": "The DFT code and BoltzTraP2 26.3.1", "known_error": "In our tests on 28 metals, its plasma frequencies missed the measured ones by 13% in the median and were mostly too high, most of all in the magnets Fe and FeSn, at 1.7 and 2.6 times the measured."}, "notes": ["BoltzTraP2 interpolated the bands from 288 irreducible k-points. The sums over the Fermi surface are at 300 K, without spin–orbit coupling. The plasma frequency is Drude's, unscreened. All electrons are taken to have one mean free path λ, which isn't calculated. Correlations that make electrons heavier are left out.", "These are the figures of the magnetic order that is given, and can change much with that order.", "The remaining notes are on the crystal's structure and ground state.", "r²SCAN puts the magnetic metals Cr, Fe and Co too low in energy beside many of their compounds, so one that has been made can seem unstable, most of all where that element is among its competing phases.", "r²SCAN can give a metal moments that are too large, or that the real one lacks, and can choose the wrong order."], "values": {"plasma_frequency_eV": 3.51, "rms_fermi_velocity_1e5_m_per_s": 5.55, "resistivity_times_mean_free_path_1e-16_ohm_m2": 22.7, "lowest_plasma_frequency_eV": 3.36, "highest_plasma_frequency_eV": 3.58, "resistivity_times_mean_free_path_along_best_axis_1e-16_ohm_m2": 21.5, "resistivity_times_mean_free_path_along_worst_axis_1e-16_ohm_m2": 25.4, "spin_polarisation_of_current_percent": 25}, "structure": {"cell": {"a": 3.14, "c": 6.232}, "sites": [["Sc", "1a", 0, 0, 0], ["Hf", "1a", 0, 0, 0.4929], ["Fe", "1b", 0.5, 0.5, 0.2565], ["Co", "1b", 0.5, 0.5, 0.74]], "relaxed_in": "r²SCAN", "starting_structure": "a calculated one from the Alexandria database"}, "ground_state": {"method": "r²SCAN", "program": "dft", "energy_above_hull_meV_per_atom": 93, "magnetic_order": "ferrimagnetic", "kind_of_order_is_decided_in_this_method": false}, "notes_on_the_results": {"notes": ["The plasma frequency is 3.58 eV in the ab plane and 3.36 along c, with a root mean square of 3.51.", "The resistivity times λ is 21.5 × 10⁻¹⁶ Ω m² in the ab plane and 25.4 along c, with a harmonic mean of 22.7.", "The mean plasma frequency is 2.78 eV for the majority spin and 2.14 eV for the minority spin, which add in squares. In these sums the two spins have 0.15 and 0.08 states per eV and atom, with root-mean-square velocities of 5.43 and 5.76 × 10⁵ m/s. With one relaxation time, the current's spin polarisation is 25%, in favour of the majority spin."]}, "run_times": {"this_property": ["r²SCAN single point with band energies, 3 runs (4 atoms, 3,388 k-points, spin-polarised): from 23 s (bands at 288 k-points) to 31 s (bands at 320 k-points) on 16 vCPUs (AMD EPYC), summing to 85 s.", "BoltzTraP2, band interpolation and Boltzmann transport, 2 runs (4 atoms, 7 bands): 7 s (126 irreducible k-points) and 8 s (288 irreducible k-points) on 4 vCPUs (AMD EPYC).", "Together these used 24 vCPU-minutes."]}}